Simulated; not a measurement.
{"formula": "V12IrGe3", "space_group": "Pmmm", "property": "orbital make-up of the electronic states", "method": {"name": "r²SCAN, with Löwdin's projections of the states", "program": "our DFT code", "known_error": "In our tests on 61 crystals, our DFT code and VASP agreed within 0.05 eV on a centre and 1 point on a share nine times in ten, but another choice of orbitals often changes a share by 10 to 60% of itself, and typically moves a centre by 0.1 eV, or by 0.3 for an early metal's d and 0.7 for a metal's p."}, "notes": ["Our DFT code projects the states on free atoms' orbitals, made orthogonal by Löwdin's method, and our own script averages over energy, so counts and shares are approximate.", "A shell's centre is the mean energy of the middle 80% of its filled states, over all its element's atoms, and its marks are the means around their 10% and 90% points. Its count includes its share of the bonds, so a formally empty shell has one too.", "Energies are from the Fermi level, and states are counted down to −12 eV, or −17 for V 3d, Ge 4s and Ge 4p. A shell may have gaps between its marks, so its centre is a mean and needn't be a level. Weight in a distant band can pull a mark far out, and the centre too.", "Densities of states are of both spins, and are converged to about 5%, except beside narrow peaks and in dips. Those at the Fermi level are averaged over about 0.1 eV, so beside a steep edge they take in its tail.", "The rest of the states lies in shells that aren't named, such as most elements' outer s, or in no orbital, as between the atoms. Most metals' empty p shells aren't projected on, so their neighbours' counts and shares take in part of that weight.", "These states are calculated without spin–orbit coupling, which would split Ir 5d."], "values": {"filled_shells": {"V 3d": {"electrons_per_atom": 4.0, "centre_eV": -1.65, "lower_mark_eV": -4.1, "upper_mark_eV": -0.3}, "Ir 5d": {"electrons_per_atom": 7.8, "centre_eV": -4.08, "lower_mark_eV": -4.9, "upper_mark_eV": -2.1}, "Ge 4s": {"electrons_per_atom": 1.3, "centre_eV": -9.73, "lower_mark_eV": -10.4, "upper_mark_eV": -6.9}, "Ge 4p": {"electrons_per_atom": 3.3, "centre_eV": -3.74, "lower_mark_eV": -5.4, "upper_mark_eV": -1.7}}, "states_at_the_fermi_level_per_eV_per_atom": 1.06, "mean_states_per_eV_per_atom_in_ranges_from_the_fermi_level": {"−1.5 to 0 eV": 1.14, "−0.3 to 0 eV": 1.09, "0 to 0.3 eV": 0.77, "0 to 1.5 eV": 0.76}, "shares_at_the_fermi_level_percent": {"V 3d": 86, "Ge 4p": 3, "Ir 5d": 2, "the rest": 9}, "states_at_the_fermi_level_per_eV_per_atom_of_its_element": {"V 3d": 1.21, "Ir 5d": 0.38, "Ge 4s": 0.016, "Ge 4p": 0.15}}, "structure": {"cell": {"a": 4.739, "b": 4.736, "c": 9.486}, "sites": [["V", "2m", 0, 0.2517, 0], ["V", "2n", 0, 0.2474, 0.5], ["V", "2s", 0.5, 0, 0.1193], ["V", "2s", 0.5, 0, 0.37], ["V", "4x", 0.2517, 0.5, 0.2498], ["Ir", "1f", 0.5, 0.5, 0], ["Ge", "1h", 0.5, 0.5, 0.5], ["Ge", "2q", 0, 0, 0.2516]], "relaxed_in": "r²SCAN", "starting_structure": "a calculated one from the Alexandria database"}, "ground_state": {"method": "r²SCAN", "program": "our DFT code", "energy_above_hull_meV_per_atom": 4, "magnetic_order": "none"}, "notes_on_the_results": {"notes": ["Within 1.5 eV of the Fermi level the density of states, per eV and atom and averaged over about 0.1 eV, is highest (1.36) at the lower end of that range. Within 1.5 eV of the Fermi level it is lowest (0.57) at +0.75 eV."]}, "run_times": {"this_property": ["Our DFT code, r²SCAN single point with density of states (16 atoms, 256 k-points, 1,372-point k-mesh for the density of states): 71 s on 16 vCPUs (AMD EPYC)."]}}